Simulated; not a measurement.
{"formula": "MgCd2Te3", "space_group": "Cc", "property": "second-order optical susceptibility", "method": {"name": "r²SCAN perturbation theory to third order, for the electrons at low frequency with the ions held, on the structure from r²SCAN+rVV10", "program": "The DFT code, with our own scripts for the figures over directions", "known_error": "In our tests on 17 crystals with gaps over 1.5 eV in r²SCAN, a main entry was typically 15% from the one measured with infrared light and at worst 3 times it, in NaNO₂, and small entries were far rougher."}, "notes": ["The response has local fields but no excitons, and keeps r²SCAN's own gap, which is about 1.8 eV on its k-mesh, though a mesh can miss the band edges.", "d is half of χ⁽²⁾, in Voigt's notation with x along a, y along b and z normal to both. Symmetry, and Kleinman's at low frequency, gives the entries that aren't listed, and all change sign in the inverted crystal.", "A powder's d is Kurtz and Perry's root mean square over orientations, which ignores phase matching. The largest d is a size, without its sign.", "The values leave out spin–orbit coupling.", "The remaining notes are on the crystal's structure and ground state.", "The gap in r²SCAN+rVV10 is typically 20 to 30% too narrow, by our tests.", "With spin–orbit coupling a gap in r²SCAN+rVV10 is usually too narrow, so it needn't be nearer the real one than the gap without."], "structure": {"cell": {"a": 7.946, "b": 13.766, "c": 7.953, "beta": 109.47}, "sites": [["Mg", "4a", 0, 0.0829, 0], ["Cd", "4a", 0.0007, 0.2493, 0.5018], ["Cd", "4a", 0.0013, 0.4166, 0.0012], ["Te", "4a", 0.3715, 0.0836, 0.1244], ["Te", "4a", 0.3776, 0.2522, 0.6251], ["Te", "4a", 0.3784, 0.4189, 0.1291]], "relaxed_in": "r²SCAN+rVV10", "starting_structure": "a calculated one from the Alexandria database"}, "values": {"powder_d_pm_per_V": 32.0, "largest_d_with_pump_and_harmonic_polarised_alike_pm_per_V": 44.6, "light_polarised_for_that_d": "along z", "d_pm_per_V": {"d33": -44.6, "d12": -30.8, "d11": 30.4, "d32": 21.9, "d31": 21.4, "d13": 0.23}, "refractive_indices_for_light_polarised": {"at θ = 84° from z and φ = 180° from x": 2.536, "along b": 2.536, "at θ = 6° from z and φ = 0° from x": 2.54}, "miller_ratio_pm_per_V": 0.199}, "ground_state": {"method": "r²SCAN+rVV10", "program": "dft", "energy_above_hull_meV_per_atom": 2, "magnetic_order": "none"}, "notes_on_the_results": {"notes": ["Miller's ratio is the powder's d over the cube of the mean linear susceptibility. The run bounds its own numerical error at 0.07 pm/V in an entry of d."]}, "run_times": {"this_property": ["r²SCAN DFPT Raman tensors and χ⁽²⁾ with their ground state (12 atoms, 3×3×3 k-mesh, 6×6×6 k-mesh for the density and further k-points of its own for the field's response): 17 min on 16 vCPUs (AMD EPYC)."]}}